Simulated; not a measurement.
{"formula": "Sc2Ru3Ga2", "space_group": "C2/m", "property": "electric field gradients and quadrupole couplings", "method": {"name": "r²SCAN", "program": "dft", "known_error": "In our tests on 74 crystals, 83 quadrupole couplings of various elements lay typically 10% from the measured ones, and within 25% four times in five, though small ones can be far off."}, "notes": ["The gradients are for atoms at rest. Vzz is the tensor's principal value of largest size. A coupling is the size of eQVzz/h, for the isotope's tabulated quadrupole moment Q (Stone, IAEA, INDC(NDS)-0833, 2021). A site's number counts its element's sites in the structure's order."], "caution": "Some of these results are doubtful; see the notes after them.", "structure": {"cell": {"a": 8.067, "b": 4.346, "c": 6.441, "beta": 104.65}, "sites": [["Sc", "4i", 0.2997, 0, 0.8435], ["Ru", "2a", 0, 0, 0], ["Ru", "4i", 0.4019, 0, 0.3152], ["Ga", "4i", 0.1101, 0, 0.398]], "relaxed_in": "r²SCAN", "starting_structure": "a calculated one from the Alexandria database"}, "values": {"sites": {"Sc": {"Vzz_1e21_V_per_m2": 2.69, "asymmetry": 0.71, "isotope": "45Sc", "quadrupole_coupling_size_MHz": 14.3, "highest_NQR_line_MHz": 2.9}, "Ru1": {"Vzz_1e21_V_per_m2": -4.2, "asymmetry": 0.54, "isotope": "101Ru", "quadrupole_coupling_size_MHz": 46.8, "highest_NQR_line_MHz": 13.3}, "Ru2": {"Vzz_1e21_V_per_m2": -4.12, "asymmetry": 0.45, "isotope": "101Ru", "quadrupole_coupling_size_MHz": 45.8, "highest_NQR_line_MHz": 13.2}, "Ga": {"Vzz_1e21_V_per_m2": -3.85, "asymmetry": 0.1, "Vzz_axis": "at 24° to its shortest bond (to Ga)", "isotope": "69Ga", "quadrupole_coupling_size_MHz": 15.9, "highest_NQR_line_MHz": 7.98}}}, "ground_state": {"method": "r²SCAN", "program": "dft", "energy_above_hull_meV_per_atom": 62, "magnetic_order": "none"}, "notes_on_the_results": {"notes": ["By Löwdin's projections, Ga's p orbital along the axis of Vzz holds 0.83 electrons, and the two across it 0.78 each on average. These counts move charge from anions to cations, so they compare only between sites with like neighbours, and to about 0.03 electron. In our tests an imbalance of under 0.2 electron followed the gradient poorly.", "At Sc, Ru1 and Ru2, a coarser mesh of k-points may change the gradient by up to a quarter, or by 0.04 × 10²¹ V/m² where it is small."]}, "run_times": {"this_property": ["r²SCAN single point with electric field gradients, 2 runs (7 atoms): 15 s (1,600 k-points) and 24 s (3,750 k-points) on 16 vCPUs (AMD EPYC).", "r²SCAN single point (7 atoms, 810 k-points): 40 s on 4 vCPUs (AMD EPYC).", "Together these used 13 vCPU-minutes."]}}